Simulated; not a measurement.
{"property": "migration barrier of a dopant or an impurity", "host": "TiO2", "host_structure": "anatase", "guest": "Pd", "defect": "interstitial Pd", "charge": 2, "unpaired_electrons": 0, "choice_of_charge": "A rough first look in r²SCAN tried the charges +2, +1 and 0. This one was taken as the lowest of those over part of the gap. It needn't be the stable one at a given Fermi level.", "definition": "The highest point of the lowest path that was found on which the guest can travel without end in at least one direction, counted from the defect's lowest form (a form is a relaxed local minimum), at a fixed charge and spin. As for diffusion in equilibrium, the path needn't pass through that form, though a guest that starts there has to get out of it first. The guest may take a host atom's site while that atom stays beside it (within 3.3 Å for the lowest form, unless the path has a lower one, and about 4.7 Å on the way, or 0.3 Å more in the larger cell). It leaves out the energy to form the defect, and any trapping at others.", "method": "Plane-wave PAW DFT in our DFT code, on the host's r²SCAN lattice, with the supercell fixed and all atoms free. Forms were relaxed from many starts and joined by climbing-image elastic bands, in r²SCAN at 420 eV, in 96 sites with one mean-value k-point. The search then went on from its low forms and hops in 216 sites with one mean-value k-point. In all it took 70 relaxations and 39 bands in r²SCAN. r²SCAN's barrier is from single points on the deciding structures, at 520 eV with 2×2×2 k-points. HSE06's adds to each of those the change from r²SCAN to HSE06 in the 96-site cell, where both relaxed the forms and the bands. HSE06 had no search of its own. The barrier has no spin polarisation. Single points at 420 eV, with the searches' k-points, then tested the lowest form and the highest saddle against r²SCAN's triplet and, if that lay under 2.5 eV above, against a start with opposite spins. Warnings about magnetism can come from those. A charged cell has a uniform background, and no correction, which would nearly cancel in a barrier. There is no zero-point, thermal, spin–orbit or added dispersion term.", "known_errors": "Against measured barriers of interstitials, r²SCAN missed 13 in covalent semiconductors, mostly silicon, by 0.11 eV on average (at worst 0.75 too low); 5 of H, Li and He in TiO₂, SnO₂ and In₂O₃ by 0.42 eV on average (at worst 1.15 too low); and 10 loosely measured ones, most in nitrides, by 0.43 eV on average (at worst 1.15 too low). HSE06 did about as well. None was of a halogen or in HfO₂, ZrO₂ or Al₂O₃, and a measured barrier can include trapping or be along a harder direction. The search can miss a lower form or path. A second one, with other random starts and twice the effort, moved 3 of 97 barriers by over 0.1 eV. VASP, on the same structures, came within 0.02 eV of 18 r²SCAN barriers of closed-shell defects in hosts with a gap, on average, and 0.11 at worst.", "migration_barrier_eV": {"r2SCAN": 1.36, "HSE06": 1.43}, "r2SCAN_barrier_is_for_travel": "in all three dimensions", "directions": {"about": "These are r²SCAN's as relaxed, and those by extent count from form A. Directions and planes are in the conventional cell, and stand for their equivalents, which together may span more dimensions than one path does. All but the lowest had a lighter search, and so are upper bounds.", "r2SCAN_barriers_by_extent_of_travel_eV": {"in all three dimensions": 1.37}}, "path": {"about": "Structures and energies here are r²SCAN's as relaxed, before the final single points, and energies count from form A. A letter stands for all of a form's copies by symmetry, and a hop may be taken either way. Up to five of the lowest forms are listed, with those on the path. Other atoms than those named may lie well off their sites.", "forms": {"A": {"r2SCAN_energy_eV": 0.0, "is": "Pd between the sites. Nearest to the guest are 4 O at 2.01 Å."}, "B": {"r2SCAN_energy_eV": 1.1, "is": "Pd between the sites. Nearest to the guest are 4 O at 1.95 to 2.04 Å."}}, "hops": [{"hop": 1, "between": ["A", "B"], "largest_moves": "Pd by 1.5 Å", "r2SCAN_energies_along_it_eV": [0.0, 0.6, 1.37, 1.19, 1.11], "is_the_highest": true, "its_moments_or_occupations_change_on_the_way": true}], "a_sequence_of_hops_that_repeats": [1, 1], "at_the_highest_saddle": "Nearest to the guest are 4 O at 1.93 to 2.18 Å."}, "r2SCAN_as_relaxed_by_sites_in_the_supercell_eV": {"96": 1.36, "216": 1.37, "96, for the larger cell's form and saddle": 1.36}, "structures": {"about": "The cells are the host's r²SCAN ones. The atoms are those within 4.5 Å of the guest, in Å from it, as r²SCAN relaxed them. The saddle needn't lie beside the lowest form.", "space_group": "I4_1/amd (141)", "conventional_cell_ang": [[3.778, 0.0, 0.0], [0.0, 3.778, 0.0], [0.0, 0.0, 9.583]], "supercell_ang": [[0.0, 11.334, -9.583], [-11.334, 0.0, -9.583], [-11.334, 0.0, 9.583]], "lowest_form": ["Pd 0.00 0.00 0.00", "O 0.00 -1.99 -0.27", "O -1.99 0.00 0.27", "O 1.99 0.00 0.27", "O 0.00 1.99 -0.27", "O 0.00 0.00 -2.82", "O 0.00 0.00 2.82", "Ti 2.01 2.01 0.00", "Ti -2.01 2.01 0.00", "Ti 2.01 -2.01 0.00", "Ti -2.01 -2.01 0.00", "Ti 1.92 0.00 2.44", "Ti 0.00 1.92 -2.44", "Ti -1.92 0.00 2.44", "Ti 0.00 -1.92 -2.44", "O 1.91 1.87 1.96", "O 1.87 1.91 -1.96", "O -1.87 1.91 -1.96", "O -1.91 1.87 1.96", "O 1.91 -1.87 1.96", "O 1.87 -1.91 -1.96", "O -1.91 -1.87 1.96", "O -1.87 -1.91 -1.96", "O 1.94 3.82 0.42", "O -1.94 3.82 0.42", "O 3.82 1.94 -0.42", "O -3.82 1.94 -0.42", "O 1.94 -3.82 0.41", "O -1.94 -3.82 0.42", "O 3.82 -1.95 -0.42", "O -3.82 -1.95 -0.42"], "highest_saddle": ["Pd 0.00 0.00 0.00", "O 0.01 -1.25 1.47", "O 0.02 0.79 -1.81", "O 1.91 0.55 0.59", "O -2.01 0.57 0.61", "O -1.84 -1.26 -1.00", "O 2.00 -1.29 -1.04", "Ti -2.05 0.67 -1.51", "Ti 2.06 0.64 -1.52", "Ti 2.06 -1.39 1.07", "Ti -2.06 -1.37 1.09", "O 0.00 2.46 1.40", "O -1.95 2.48 -0.98", "O 1.98 2.48 -0.98", "Ti -1.92 2.52 1.02", "Ti 1.92 2.54 1.01", "O 0.02 -3.16 -1.80", "Ti 0.01 -1.30 3.47", "O -1.90 -3.17 0.59", "O 1.90 -3.18 0.59", "O -1.92 -1.32 3.00", "O 1.93 -1.34 3.00", "O 0.01 0.60 3.80", "Ti 0.01 0.62 -3.83", "Ti -1.86 -3.14 -1.41", "Ti 1.91 -3.14 -1.43", "O -1.91 0.61 -3.41", "O 1.93 0.60 -3.42", "Ti 0.00 2.49 3.38", "O -3.84 0.58 -1.83", "O 3.84 -1.30 1.41", "O -3.85 -1.33 1.42", "O 3.86 0.62 -1.84", "O -1.89 2.50 2.98", "O 1.90 2.50 2.98", "O 0.01 -1.28 -4.18"]}, "warnings_in_any_run_including_those_set_aside": {"cutoff_below_recommended": "The cutoff of 420 eV is below the recommended 500 eV.", "changed_orbitals": "An atom's p, d or f electrons moved to other orbitals or atoms between two SCF runs.", "neb_electronic_states": "The barrier may be based on energies from two different electronic states.", "neb_end_point": "The last end point is at least 1.063 eV higher than another geometry on the same side of the energy maximum, so the barrier from this end point is underestimated.", "lost_moment": "An atom or the cell lost its initial magnetic moment."}, "run_times": ["a first look at one charge, with several r²SCAN relaxations side by side, in our DFT code (97 atoms): 350 s on 16 vCPUs (AMD EPYC).", "a stretch of the search, which is many r²SCAN relaxations and elastic bands, in our DFT code, 3 runs (97 to 217 atoms): 1,548 to 6,900 s each on 16 vCPUs (AMD EPYC).", "r²SCAN single point, in our DFT code, 2 runs (97 atoms): 26 to 42 s each on 16 vCPUs (AMD EPYC).", "r²SCAN single point, at the higher cutoff and on the finer mesh, in our DFT code, 2 runs (217 atoms): 251 to 293 s each on 16 vCPUs (AMD EPYC).", "relaxations in r²SCAN and then in HSE06, in our DFT code (97 atoms): 154 s on 16 vCPUs (AMD EPYC).", "elastic bands in r²SCAN and then in HSE06, with their ends' relaxations, in our DFT code (97 atoms): 453 s on 16 vCPUs (AMD EPYC).", "HSE06 single point, in our DFT code (97 atoms): 75 s on 16 vCPUs (AMD EPYC).", "r²SCAN single points that test a closed shell against spin-polarised states, in our DFT code (217 atoms): 565 s on 16 vCPUs (AMD EPYC).", "r²SCAN and HSE06 single points that test a closed shell against spin-polarised states, in our DFT code, 2 runs (97 atoms): 325 to 558 s each on 16 vCPUs (AMD EPYC)."]}